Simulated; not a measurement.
{"formula": "Pb2ZrTiO6", "space_group": "Cm", "property": "surface energy and band edges", "of": {"face": "(1 1 -1)", "terminations": ["half a plane of O, with Pb at 0.35 Å beneath it as cut", "half a plane of O, with Zr at 0.78 Å beneath it as cut"]}, "method": {"name": "r²SCAN on a slab", "program": "dft"}, "notes": ["The cut leaves half of one plane on each side, and a face that ends in a whole plane can have very different values.", "The cut breaks 6.7 Pb–O (2.38 to 2.69 Å), 4.0 Ti–O (1.97 to 2.37 Å) and 4.0 Zr–O (2.01 to 2.08 Å) bonds per nm², besides 5.4 Pb–O (2.97 Å) contacts, for the two new faces together.", "The slab's two sides differ, so its energy and stress are their means, and any pair of numbers is in the order of the terminations.", "The slab is bare and stoichiometric. A learned potential (PET-OMat) chose its cut.", "The values leave out spin–orbit coupling.", "The remaining notes are on the crystal's structure and ground state.", "In a wide-gap oxide of Ti, V, Nb, Ta, Mo or W, the gap in r²SCAN is typically 0 to 15% below the measured edge of absorption, by our tests.", "With spin–orbit coupling a gap in r²SCAN is usually too narrow, so it needn't be nearer the real one than the gap without."], "caution": "Some of these results are doubtful; see the notes after them.", "structure": {"cell": {"a": 5.962, "b": 5.804, "c": 7.983, "beta": 90.44}, "sites": [["Pb", "2a", 0, 0, 0], ["Pb", "2a", 0.001, 0, 0.5207], ["Zr", "2a", 0.4454, 0, 0.2727], ["Ti", "2a", 0.4693, 0, 0.7731], ["O", "2a", 0.3984, 0, 0.0136], ["O", "2a", 0.4001, 0, 0.5399], ["O", "4b", 0.1559, 0.2506, 0.7797], ["O", "4b", 0.1641, 0.2363, 0.2844]], "relaxed_in": "r²SCAN", "starting_structure": "a calculated one from the Alexandria database", "slab": {"atoms": 100, "thickness_A": 18.5, "surface_cell": {"a": 8.32, "b": 8.98, "gamma": 89.6}}}, "values": {"mean_surface_energy_J_per_m2": null, "ionisation_energy_eV": null, "electron_affinity_eV": null}, "ground_state": {"method": "r²SCAN", "program": "dft", "energy_above_hull_meV_per_atom": 29, "magnetic_order": "none"}, "notes_on_the_results": {"notes": ["Those differ slightly, which adds to the error of any difference between the runs, and can by itself fail a check.", "As cut, the slab has an electric field inside, from a polar cut or from charge that passes between its sides, and it wasn't relaxed. Another termination of this face needn't have one. Such a field tilts a slab's levels, and makes its energy depend on its thickness. So its figures are unreliable, and none is given as a value.", "The remaining notes are on the crystal's structure and ground state.", "Another structure of this formula, one from the Materials Project in space group P4mm, lies 8 meV per atom below the crystal."], "on_the_method": {"known_error": "None applies, since it gives no value."}}, "run_times": {"this_property": ["The learned potential PET-OMat, first guess at the structure, which DFT may not use (10 atoms): 7 s on 4 vCPUs (AMD EPYC).", "The learned potential PET-OMat, screening and relaxations of candidate slabs, 6 runs (at most 128 atoms): from 38 s (1 face) to 7.7 min (12 faces) on 16 vCPUs, summing to 15 min.", "r²SCAN single point (30 atoms, 25 k-points, cell with vacuum): 93 s on 4 vCPUs (AMD EPYC).", "r²SCAN single point (30 atoms, 169 k-points, cell with vacuum): 2.8 min on 16 vCPUs (AMD EPYC).", "r²SCAN single point, 8 runs: from 12 s (10 atoms, 100 k-points) to 36 s (40 atoms, 6 k-points, cell with vacuum) on 4 vCPUs (AMD EPYC), summing to 3.1 min.", "r²SCAN single point, 24 runs: from 9 s (20 atoms, 63 k-points) to 6.8 min (100 atoms, 49 k-points, cell with vacuum) on 16 vCPUs (AMD EPYC), summing to 38 min.", "r²SCAN relaxation in a fixed cell, 4 runs (9 k-points, cell with vacuum): from 29 s (40 atoms, 8 steps) to 59 s (60 atoms, 10 steps) on 16 vCPUs (AMD EPYC), summing to 2.7 min.", "r²SCAN single point with band energies, 2 runs (60 atoms, 12 k-points, bands at 29 k-points, cell with vacuum): 64 to 77 s each on 16 vCPUs (AMD EPYC).", "r²SCAN single point with band energies, 2 runs (10 atoms, bands at 1 k-point): 6 s (48 k-points) and 10 s (50 k-points) on 4 vCPUs (AMD EPYC).", "HSE06 single point with band energies (10 atoms, 48 k-points, bands at 1 k-point): 15 s on 16 vCPUs (AMD EPYC).", "HSE06 single point, 2 runs (40 atoms, 6 k-points, cell with vacuum): 38 to 47 s each on 16 vCPUs (AMD EPYC).", "Together these used 17 vCPU-hours.", "These runs were for 11 cuts of its faces together."]}}